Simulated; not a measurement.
{"formula": "PtB", "space_group": "P-1", "property": "plasma frequency and Fermi velocity", "method": {"name": "r²SCAN", "program": "The DFT code and BoltzTraP2 26.3.1", "known_error": "In our tests on 28 metals, its plasma frequencies missed the measured ones by 13% in the median and were mostly too high, most of all in the magnets Fe and FeSn, at 1.7 and 2.6 times the measured."}, "notes": ["BoltzTraP2 interpolated the bands from 2242 irreducible k-points. The sums over the Fermi surface are at 300 K, without spin–orbit coupling. The plasma frequency is Drude's, unscreened. All electrons are taken to have one mean free path λ, which isn't calculated. Correlations that make electrons heavier are left out."], "caution": "The crystal's structure or ground state is in some doubt; see the notes after the results.", "values": {"plasma_frequency_eV": 5.47, "rms_fermi_velocity_1e5_m_per_s": 8.15, "resistivity_times_mean_free_path_1e-16_ohm_m2": 14.7, "lowest_plasma_frequency_eV": 4.37, "highest_plasma_frequency_eV": 6.23, "resistivity_times_mean_free_path_along_best_axis_1e-16_ohm_m2": 11.3, "resistivity_times_mean_free_path_along_worst_axis_1e-16_ohm_m2": 21.0}, "structure": {"cell": {"a": 3.36, "b": 3.521, "c": 4.315, "alpha": 91.05, "beta": 105.99, "gamma": 105.72}, "sites": [["Pt", "2i", 0.1881, 0.217, 0.2902], ["B", "2i", 0.2428, 0.4025, 0.8163]], "relaxed_in": "r²SCAN", "starting_structure": "a calculated one from the Alexandria database"}, "ground_state": {"method": "r²SCAN", "program": "dft", "energy_above_hull_meV_per_atom": 62, "magnetic_order": "none"}, "notes_on_the_results": {"notes": ["The plasma frequency is 6.23 eV at 6° from [110], 5.64 at 8° from [1−10] and 4.37 at 8° from the normal to the ab plane, with a root mean square of 5.47. On their own k-mesh, these sums have 0.20 states per eV and atom at the Fermi level.", "The resistivity times λ is 11.3 × 10⁻¹⁶ Ω m² at 6° from [110], 14.6 at 16° from [1−1−1] and 21.0 at 19° from the normal to the ab plane, with a harmonic mean of 14.7.", "The remaining notes are on the crystal's structure and ground state.", "Another structure of this formula, one from OQMD in space group P-3m1, lies 53 meV per atom below the crystal."]}, "run_times": {"this_property": ["r²SCAN single point with band energies, 2 runs (4 atoms, 1,040 k-points): 15 s (bands at 820 k-points) and 24 s (bands at 2,242 k-points) on 16 vCPUs (Intel Xeon).", "r²SCAN single point with band energies (4 atoms, 1,040 k-points, bands at 320 k-points): 23 s on 4 vCPUs (Intel Xeon).", "BoltzTraP2, band interpolation and Boltzmann transport, 2 runs (4 atoms, 2 bands): 8 s (820 irreducible k-points) and 20 s (2,242 irreducible k-points) on 4 vCPUs (Intel Xeon).", "Together these used 14 vCPU-minutes."]}}